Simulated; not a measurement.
{"formula": "Nb4O5", "space_group": "P4_2/nmc", "property": "a calculation that gave no result", "of": {"calculation": "a fit to the energies of spin orders", "settings": {"transition": "Néel"}}, "method": {"name": "a fit to the energies of spin orders, for the crystal as relaxed in r²SCAN", "program": "The DFT code for the ground state"}, "notes": ["The remaining notes are on the crystal's structure and ground state.", "r²SCAN can choose the wrong magnetic order, or give one to a crystal that really has none."], "caution": "The crystal's structure or ground state is in some doubt; see the notes after the results.", "structure": {"origin_choice": 2, "cell": {"a": 6.657, "c": 4.818}, "sites": [["Nb", "8g", 0.25, 0.046, 0.0456], ["O", "2a", 0.75, 0.25, 0.75], ["O", "8f", 0.5365, 0.4635, 0.25]], "relaxed_in": "r²SCAN", "starting_structure": "a measured one from the Crystallography Open Database"}, "ground_state": {"method": "r²SCAN", "program": "dft", "energy_above_hull_meV_per_atom": 14, "magnetic_order": "antiferromagnetic"}, "notes_on_the_results": {"notes": ["The calculation in r²SCAN gave no ordering temperature. The couplings were to be fitted to the energies of collinear orders. 13 runs were made, in cells of up to 36 atoms, of which 10 are left out, for moments that changed their sizes or directions. The k-meshes have 54 to 90 points. That leaves too few to fix the couplings, so there are no values. Spins that turn over or change size with their order don't follow a Heisenberg model.", "The remaining notes are on the crystal's structure and ground state.", "In r²SCAN, a gap as narrow as this crystal's is often half the real one, or less."]}, "run_times": {"this_calculation": ["r²SCAN single point, 15 runs (spin-polarised): from 16 s (36 atoms, 45 k-points) to 30 s (36 atoms, 54 k-points) on 16 vCPUs (AMD EPYC), summing to 5.1 min.", "r²SCAN single point, 8 runs (18 atoms, 90 k-points, spin-polarised): 21 to 78 s each on 4 vCPUs (AMD EPYC), summing to 5.5 min.", "Together these used 1.7 vCPU-hours."]}}